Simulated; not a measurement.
{"formula": "Ba4SrCa15", "space_group": "P4/mmm", "property": "Bader charges", "method": {"name": "r²SCAN, with Bader's analysis of the density", "program": "our DFT code", "known_error": "In our tests on over 100 crystals, our DFT code's and VASP's mean charges of an element differed by 0.01 e in the median, and by about 0.3 e at most, in perchlorates, where our DFT code's match a calculation with all the electrons."}, "notes": ["Sites are numbered by element in the order of the structure's list, and are given only where an element's atoms differ by 0.05 e or more.", "A Bader charge is not an oxidation state: in a salt it's usually smaller, and in an alloy it also counts how the atoms share the space.", "Our own script averages the atoms' charges, and gives any maximum of the density on a bond between two like atoms of a non-metal or metalloid to those atoms.", "Electrons between the atoms, as in an electride, count as an atom's unless the density has a maximum there."], "structure": {"cell": {"a": 5.769, "c": 28.895}, "sites": [["Ba", "2g", 0, 0, 0.1973], ["Ba", "2g", 0, 0, 0.3992], ["Sr", "1a", 0, 0, 0], ["Ca", "1c", 0.5, 0.5, 0], ["Ca", "2e", 0, 0.5, 0.5], ["Ca", "2h", 0.5, 0.5, 0.1971], ["Ca", "2h", 0.5, 0.5, 0.399], ["Ca", "4i", 0, 0.5, 0.0965], ["Ca", "4i", 0, 0.5, 0.2982]], "relaxed_in": "r²SCAN", "starting_structure": "a calculated one from the Alexandria database"}, "values": {"mean_charges_e": {"Ba": 0.63, "Sr": 0.89, "Ca": -0.23}, "charges_of_unlike_sites_e": {"Ca1": -0.35, "Ca2": -0.2, "Ca3": -0.2, "Ca4": -0.22, "Ca5": -0.26, "Ca6": -0.19}, "mean_basin_volumes_Å3": {"Ba": 42.7, "Sr": 32.1, "Ca": 50.6}}, "ground_state": {"method": "r²SCAN", "program": "our DFT code", "energy_above_hull_meV_per_atom": 40, "magnetic_order": "none"}, "run_times": {"this_property": ["Our DFT code, r²SCAN single point with Bader charges (20 atoms, 256 k-points): 36 s on 16 vCPUs (AMD EPYC)."]}}